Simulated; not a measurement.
{"material": "amorphous Ta₆₂Si₃₈", "nominal_atomic_percent": {"Si": 38.0, "Ta": 62.0}, "how_its_cells_were_made": "The learned potential PET-MAD-S 1.6 cooled 6 melts of about 100 atoms (starting temperature 2800 to 3100 K) at 31 to 34 K/ps, with its pressure corrected to DFT's, to 45% of their starting temperature, and then to 300 K in a few ps. VASP, in r²SCAN at one k-point, without spin, then relaxed each glass's atoms and volume at 0 K. So fast a quench leaves more disorder than a real glass has, and the composition may really crystallise or unmix.", "cell": "Number 3 of 6. One cell's values scatter about the glass's.", "atoms_in_the_cell": {"Si": 38, "Ta": 62}, "structure": {"method": "A learned potential's quench, relaxed in r²SCAN by VASP.", "cubic_cell_side_angstrom": 11.778, "positions_angstrom": {"Si": [[4.53, 1.87, 7.21], [2.06, 7.05, 11.67], [4.66, 7.09, 11.26], [8.12, 9.49, 0.95], [3.29, 1.79, 0.16], [4.94, 5.15, 6.39], [4.57, 5.48, 1.28], [11.4, 10.84, 9.61], [8.68, 4.45, 9.01], [8.29, 3.06, 1.15], [5.67, 0.18, 4.59], [11.13, 6.63, 6.97], [7.61, 3.03, 5.42], [7.55, 7.68, 10.64], [3.15, 8.13, 7.71], [2.35, 4.33, 8.38], [7.29, 11.51, 9.6], [5.49, 0.65, 11.24], [5.86, 4.54, 10.06], [8.31, 5.88, 2.45], [5.37, 8.36, 3.73], [5.3, 8.4, 8.95], [2.68, 1.64, 4.03], [0.79, 10.68, 5.77], [11.03, 2.84, 5.8], [1.53, 9.69, 0.64], [9.24, 11.32, 7.89], [6.9, 9.86, 5.45], [8.55, 7.55, 6.44], [9.17, 0.92, 5.57], [9.0, 11.14, 2.79], [11.71, 1.08, 11.57], [2.44, 0.92, 8.2], [3.84, 10.67, 3.35], [2.54, 4.23, 4.45], [10.56, 9.24, 3.19], [4.98, 10.09, 6.86], [2.03, 7.14, 3.88]], "Ta": [[6.4, 4.16, 2.72], [0.28, 8.25, 5.27], [0.54, 2.93, 3.35], [7.95, 8.55, 3.46], [0.31, 7.61, 1.91], [5.47, 7.69, 6.31], [8.02, 5.26, 11.53], [1.35, 10.01, 3.26], [11.42, 4.33, 8.09], [6.28, 10.5, 2.39], [1.59, 0.64, 1.81], [5.98, 9.74, 11.16], [10.29, 1.62, 1.74], [3.18, 8.99, 5.25], [11.76, 5.6, 11.18], [2.47, 6.02, 6.36], [9.87, 6.88, 4.18], [0.11, 5.28, 4.76], [10.62, 4.85, 1.72], [4.15, 2.47, 9.61], [9.14, 9.76, 10.35], [6.91, 0.45, 6.82], [3.48, 3.36, 2.21], [9.24, 2.24, 7.84], [4.85, 1.14, 2.29], [7.61, 1.51, 3.33], [7.54, 9.25, 8.14], [7.31, 2.3, 10.05], [10.87, 10.58, 0.82], [4.65, 11.4, 8.95], [10.75, 9.12, 7.74], [1.25, 6.73, 8.92], [5.65, 3.07, 0.37], [3.52, 8.3, 1.85], [1.79, 2.71, 6.35], [11.68, 0.69, 7.49], [9.41, 10.06, 5.48], [0.07, 8.55, 10.61], [0.96, 2.58, 9.65], [1.88, 11.66, 10.5], [9.59, 7.45, 0.7], [1.69, 10.12, 8.08], [7.07, 5.71, 4.93], [11.21, 0.41, 4.11], [7.88, 0.28, 0.5], [9.67, 0.8, 10.19], [0.98, 3.16, 0.63], [4.34, 5.97, 3.89], [1.82, 5.41, 2.02], [10.18, 3.32, 10.87], [3.3, 0.02, 5.92], [4.22, 6.06, 8.8], [5.03, 2.89, 4.91], [9.72, 6.89, 9.29], [6.48, 3.53, 7.62], [9.44, 3.68, 3.8], [9.21, 4.88, 6.45], [6.39, 7.35, 1.39], [6.95, 6.26, 8.21], [3.15, 8.99, 10.32], [3.1, 4.6, 11.02], [3.83, 10.86, 0.66]]}}, "density": {"method": "The volume that VASP's r²SCAN gave after the learned potential's quench.", "known_error": "Against 31 measured amorphous metals it was 3% high on average, and its root-mean-square error in a change was 9%.", "g_per_cm3": 12.5}, "resistivity": {"method": "Calculated by the Kubo–Greenwood formula, in r²SCAN without spin, by our plane-wave PAW DFT code, at 500 eV on a shifted 3×3×3 mesh. The formula's delta function is broadened to a half-width of 0.1 eV at 1/e of its height. The conductivity is averaged over the axes. The structure is VASP's relaxed one, with no thermal motion, so the temperature enters only by the Fermi function. Spin–orbit coupling, localisation beyond the cell, and a real sample's impurities, voids and surfaces are left out.", "known_error": "It narrowly missed our bar on 93 measured amorphous metals with under 40% of Mn, Fe and Co. It was about 10% low on average, and the root-mean-square error of the logarithm was 26% (32% among films), against 53% for one constant. By a split made afterwards, the 71 that are based on transition metals give 21% against 28%, with 83% of clearly different pairs in the right order, where our bar is 85%. All ten that measure over 300 µΩ cm came out at 0.4 to 0.7 of that. Only one of the 93 held nitrogen, and none was a boride or phosphide of an early transition metal.", "at_300_k_microohm_cm": 190.0, "at_other_broadenings_microohm_cm": {"0.05 eV": 193.0, "0.2 eV": 185.0, "0.4 eV": 175.0}, "notes_on_the_results": {"cautions": ["Among the checked alloys that were calculated at 100 to 200 µΩ cm, one constant did as well as this method (22%), so a small difference from another such alloy may not be real."]}}, "density_of_states": {"method": "Our sums over the same levels, in r²SCAN without spin, by our plane-wave PAW DFT code, each broadened by exp(−x²/s²) with s = 0.15 eV, and counting both spins.", "known_error": "It wasn't checked against measurements. A measured Sommerfeld coefficient is larger than the bare one, by the electrons' coupling to vibrations and spins.", "at_the_fermi_level_per_ev_and_atom": 0.46}, "run_times": ["r²SCAN ground state and Kubo–Greenwood sums in our DFT code (100 atoms): 179 s on 16 vCPUs (AMD EPYC)."]}